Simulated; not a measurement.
{"formula": "Ti5Ni6Zn", "space_group": "Immm", "property": "orbital make-up of the electronic states", "method": {"name": "r²SCAN, with Löwdin's projections of the states", "program": "our DFT code", "known_error": "In our tests on 61 crystals, our DFT code and VASP agreed within 0.05 eV on a centre and 1 point on a share nine times in ten, but another choice of orbitals often changes a share by 10 to 60% of itself, and typically moves a centre by 0.1 eV, or by 0.3 for an early metal's d and 0.7 for a metal's p."}, "notes": ["Our DFT code projects the states on free atoms' orbitals, made orthogonal by Löwdin's method, and our own script averages over energy, so counts and shares are approximate.", "A shell's centre is the mean energy of the middle 80% of its filled states, over all its element's atoms, and its marks are the means around their 10% and 90% points. Its count includes its share of the bonds, so a formally empty shell has one too.", "In our tests against measurement (in arXiv:1505.05245 and arXiv:2007.11150), r²SCAN put the d states of Zn and Cd 1.6 to 3.2 eV too high.", "Energies are from the Fermi level, and states are counted down to −12 eV, or −17 for Ti 3d and Zn 3d. A shell may have gaps between its marks, so its centre is a mean and needn't be a level. Weight in a distant band can pull a mark far out, and the centre too.", "Densities of states are of both spins, and are converged to about 5%, except beside narrow peaks and in dips. Those at the Fermi level are averaged over about 0.1 eV, so beside a steep edge they take in its tail.", "The rest of the states lies in shells that aren't named, such as most elements' outer s, or in no orbital, as between the atoms. Most metals' empty p shells aren't projected on, so their neighbours' counts and shares take in part of that weight."], "values": {"filled_shells": {"Ti 3d": {"electrons_per_atom": 3.0, "centre_eV": -2.44, "lower_mark_eV": -4.3, "upper_mark_eV": -0.3}, "Ni 3d": {"electrons_per_atom": 8.8, "centre_eV": -2.51, "lower_mark_eV": -3.7, "upper_mark_eV": -1.2}, "Zn 3d": {"electrons_per_atom": 9.9, "centre_eV": -7.26, "lower_mark_eV": -7.3, "upper_mark_eV": -7.1}}, "states_at_the_fermi_level_per_eV_per_atom": 0.87, "mean_states_per_eV_per_atom_in_ranges_from_the_fermi_level": {"−1.5 to 0 eV": 0.69, "−0.3 to 0 eV": 0.77, "0 to 0.3 eV": 0.84, "0 to 1.5 eV": 1.14}, "shares_at_the_fermi_level_percent": {"Ti 3d": 54, "Ni 3d": 29, "the rest": 17}, "states_at_the_fermi_level_per_eV_per_atom_of_its_element": {"Ti 3d": 1.13, "Ni 3d": 0.51, "Zn 3d": 0.012}}, "structure": {"cell": {"a": 4.18, "b": 6.03, "c": 12.545}, "sites": [["Ti", "2a", 0, 0, 0], ["Ti", "4i", 0, 0, 0.347], ["Ti", "4j", 0.5, 0, 0.1706], ["Ni", "4h", 0, 0.2804, 0.5], ["Ni", "8l", 0, 0.2315, 0.18], ["Zn", "2d", 0.5, 0, 0.5]], "relaxed_in": "r²SCAN", "starting_structure": "a calculated one from the Alexandria database"}, "ground_state": {"method": "r²SCAN", "program": "our DFT code", "energy_above_hull_meV_per_atom": 49, "magnetic_order": "none"}, "notes_on_the_results": {"notes": ["Within 1.5 eV of the Fermi level the density of states, per eV and atom and averaged over about 0.1 eV, is highest (1.53) at +0.45 eV. Within 1.5 eV of the Fermi level it is lowest (0.37) at −1.20 eV."]}, "run_times": {"this_property": ["Our DFT code, r²SCAN single point with density of states (12 atoms, 9×9×9 k-mesh, 17×17×17 k-mesh for the density of states): 41 s on 16 vCPUs (AMD EPYC)."]}}